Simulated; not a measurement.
{"material": "amorphous SiO₂/largely crystalline HfO₂ with an oxide layer of 75% Rb and 25% Ga", "family": "dipole layers between amorphous silica and largely crystalline hafnia", "design": {"dopant": "Ga", "codopant": "Rb", "share": 75}, "added_cations_1e14_per_cm2": {"Ga": 1.81, "Rb": 5.44}, "method": "Learned potentials made this structure. NEP89 quenched the two films, and PET-MAD relaxed them, and then, with every mass set to 25 u, melted the middle of the stack at 5000 K, held it at 3200 K for 4.5 ps, cooled it to 1400 K in 9 ps and then to 100 K, and relaxed it. r²SCAN at 500 eV (PAW, Γ point, dipole correction) then relaxed it for up to 12 steps, towards 0.12 eV/Å. Atoms tagged 0 stayed where the potentials put them, and those tagged 2 moved as one body. The undoped stacks' and crystalline oxides' values were calculated beforehand in the DFT code, with the same PAW files. A threshold shift is the vacuum step of a blank, which is the same stack with a layer of HfO₂, less this stack's.", "check_against_measurements": "This method missed its check: for six elements, differences between mean shifts were 0.32 V off, where 0.25 was allowed and predicting no change gives 0.44. That supports a large change's direction, and not its size. The other quantities are unchecked. No measured shift was compared for Ga. No measured shift was compared for Rb.", "limits": "There is no silicon channel, gate metal or fixed charge, and the layer was put at the interface by hand. The potentials have no explicit long-range electrostatics. PET-MAD's energies favour large dipoles more than r²SCAN's do, so it probably exaggerates differences between layers. The slab's free faces can set its gap. The melt's height is fixed by an assumed volume for each oxide, which the added thickness mostly repeats.", "note": "This is one small glass. Its step scatters from glass to glass by 0.6 to 1.2 V, depending on the layer, so only the mean of many is a prediction. A state's shares are as the DFT code divides it among the atoms, and another division would give other shares.", "zero_of_the_shifts": "The blank only adds HfO₂ to HfO₂, which should shift nothing, yet its vacuum step lies 0.26 ± 0.05 V from that of the stack with no layer, for an unknown cause. So the zero of these shifts is unsure by about that much, and those from the blank were mostly more negative than the measured ones.", "threshold_shift_of_all_cells_V": {"mean": -1.394, "standard_error": 0.114, "cells": 125, "mean_from_the_stack_with_no_layer": -1.127}, "r2SCAN": {"vacuum_step_hafnia_less_silica_eV": -3.57, "slab_gap_eV": 0.537, "highest_filled_state_shares": {"O": 0.92, "Si": 0.05, "Hf": 0.0, "Ga": 0.0, "Rb": 0.04}, "lowest_empty_state_shares": {"O": 0.4, "Si": 0.0, "Hf": 0.6, "Ga": 0.0, "Rb": 0.0}, "threshold_shift_V": 2.515, "largest_force_left_eV_per_angstrom": 0.073, "dopants": {"Ga": {"effective_coordination_number": 3.83, "oxygen_bond_angstrom": 1.826, "share_of_its_oxygens_on_Si": 0.62, "share_of_its_oxygens_on_Hf": 0.38}, "Rb": {"effective_coordination_number": 6.25, "oxygen_bond_angstrom": 2.934, "share_of_its_oxygens_on_Si": 0.73, "share_of_its_oxygens_on_Hf": 0.3}}, "Si_O_Si_bridges": 43, "oxygens_on_one_Si": 10, "O_O_bonds": 0}, "structure_from_the_learned_potentials": {"cell_angstrom": [10.5, 10.5, 29.0], "elements": "O Si O O O Si Si Si Si O O Si O O Si O O Si O O O Si O O O O O Si Si Si O O O O O Si O Si O Si O O O Si Si O O O Si Si O O Si O Si O O O O O O Si O O Si O O O O O O Si Hf O O Hf O Hf O Hf O O Hf O Hf O O O O O Hf Hf Hf O O Hf O O O Hf O Hf O Hf O O O O Hf Hf Hf Hf O Hf O O O Hf O O O O O Hf O Hf O O O O Hf O O O O Hf O O O O O Hf O O Ga O Rb O O Ga Rb O Rb O Rb Rb O Rb", "tags": "00010110100001111010110111100011010001011100000110011110100001100101011122221121112222111111222122112222111122111222211221212211111221112122221111111111111111", "positions_angstrom": [[9.705, 2.914, 5.215], [5.353, 4.503, 6.626], [2.316, 9.972, 5.74], [6.353, 3.216, 10.34], [0.91, 6.389, 7.555], [9.415, 5.82, 12.693], [5.798, 0.728, 13.525], [0.956, 6.766, 5.956], [1.571, 6.919, 11.611], [6.154, 0.969, 7.821], [7.594, 1.298, 5.653], [10.492, 2.656, 8.365], [0.578, 3.699, 7.27], [6.756, 8.031, 11.196], [5.011, 2.559, 10.974], [1.544, 7.187, 10.0], [1.95, 10.163, 10.379], [9.18, 1.547, 5.992], [5.585, 10.0, 9.863], [6.654, 5.392, 6.246], [1.442, 3.06, 11.318], [3.351, 10.048, 14.932], [1.204, 1.643, 8.743], [4.633, 0.535, 14.676], [9.143, 6.037, 14.223], [5.334, 1.93, 12.431], [9.907, 4.276, 12.352], [7.882, 5.614, 7.252], [3.874, 9.891, 6.276], [2.011, 6.292, 8.741], [0.043, 6.836, 12.104], [5.991, 5.778, 10.289], [5.508, 2.968, 6.109], [2.265, 5.485, 11.912], [10.183, 0.298, 5.642], [0.75, 9.684, 6.205], [4.953, 0.424, 5.574], [6.606, 6.462, 11.623], [9.308, 1.839, 7.59], [2.48, 4.233, 10.89], [9.942, 0.122, 9.851], [3.95, 3.74, 11.266], [0.666, 5.363, 5.133], [6.073, 1.426, 6.256], [3.725, 6.947, 6.439], [9.153, 5.271, 6.407], [5.13, 4.514, 8.247], [2.236, 4.796, 9.388], [10.311, 3.153, 11.278], [10.303, 4.247, 5.948], [4.221, 5.457, 5.981], [9.937, 3.366, 9.72], [0.951, 0.104, 9.201], [7.836, 10.387, 11.264], [6.33, 4.527, 9.348], [3.804, 10.355, 7.84], [9.587, 1.825, 11.86], [2.442, 7.147, 5.503], [4.506, 8.368, 6.201], [0.769, 9.697, 7.838], [0.193, 8.203, 5.739], [6.414, 9.586, 11.18], [5.652, 9.888, 12.58], [7.91, 7.113, 7.902], [4.909, 0.551, 8.79], [2.309, 8.065, 12.4], [7.689, 4.542, 8.473], [4.324, 1.687, 9.784], [3.37, 6.848, 8.035], [3.877, 8.488, 15.109], [8.173, 5.968, 11.661], [9.39, 0.273, 11.365], [0.812, 6.693, 23.428], [0.804, 2.691, 21.86], [0.812, 5.216, 22.044], [4.31, 1.439, 23.441], [9.531, 1.317, 20.051], [2.437, 10.418, 18.297], [2.562, 5.543, 23.861], [0.809, 2.446, 19.716], [6.075, 1.328, 20.016], [5.602, 6.228, 16.732], [6.06, 4.102, 22.334], [6.062, 0.291, 23.867], [0.808, 1.436, 23.44], [7.808, 10.47, 22.046], [6.019, 9.111, 20.173], [2.522, 3.839, 20.154], [2.583, 9.109, 20.089], [0.663, 1.039, 18.128], [6.191, 5.112, 18.276], [4.299, 2.517, 19.68], [7.811, 6.692, 23.431], [4.307, 7.94, 21.853], [0.81, 10.471, 22.039], [9.541, 5.121, 18.655], [2.559, 2.733, 23.815], [7.805, 2.692, 21.855], [2.537, 1.363, 19.802], [9.518, 10.375, 18.658], [6.063, 7.982, 23.808], [7.81, 1.441, 23.439], [4.311, 10.467, 22.052], [2.56, 4.101, 22.339], [9.552, 6.572, 20.097], [4.385, 0.918, 18.216], [7.802, 1.032, 18.17], [0.698, 9.054, 18.206], [6.06, 9.354, 22.336], [9.559, 9.357, 22.325], [6.112, 10.415, 18.593], [2.39, 5.056, 18.31], [10.293, 9.898, 12.38], [4.311, 6.687, 23.436], [2.554, 7.985, 23.806], [9.553, 2.737, 23.817], [7.806, 7.942, 21.846], [0.802, 7.696, 19.683], [2.69, 6.564, 19.64], [9.561, 5.547, 23.858], [4.31, 5.216, 22.045], [6.09, 3.844, 20.127], [9.561, 7.988, 23.796], [4.276, 7.8, 19.81], [4.307, 2.688, 21.855], [2.559, 9.353, 22.331], [2.887, 6.123, 16.71], [4.294, 4.024, 18.224], [7.85, 3.817, 18.148], [2.57, 10.4, 16.322], [7.802, 7.672, 19.692], [9.562, 0.293, 23.856], [6.06, 5.541, 23.859], [9.547, 9.07, 20.199], [4.398, 8.712, 17.996], [7.78, 2.486, 19.723], [2.556, 0.29, 23.86], [7.961, 6.302, 18.176], [7.81, 5.22, 22.043], [0.812, 7.942, 21.842], [6.057, 2.733, 23.81], [9.558, 4.104, 22.34], [5.909, 6.578, 19.659], [0.739, 3.799, 18.165], [1.668, 9.757, 12.156], [9.542, 3.831, 20.205], [9.301, 7.908, 9.703], [5.909, 6.146, 12.99], [0.625, 6.3, 18.169], [4.201, 7.41, 16.551], [7.347, 3.743, 13.831], [2.257, 10.38, 13.769], [7.081, 7.975, 14.731], [7.817, 9.066, 18.233], [3.886, 5.013, 14.134], [0.756, 7.542, 15.385], [7.199, 1.009, 14.176], [10.171, 1.113, 14.7]]}, "structure_after_r2SCAN": {"cell_angstrom": [10.5, 10.5, 29.0], "elements": "O Si O O O Si Si Si Si O O Si O O Si O O Si O O O Si O O O O O Si Si Si O O O O O Si O Si O Si O O O Si Si O O O Si Si O O Si O Si O O O O O O Si O O Si O O O O O O Si Hf O O Hf O Hf O Hf O O Hf O Hf O O O O O Hf Hf Hf O O Hf O O O Hf O Hf O Hf O O O O Hf Hf Hf Hf O Hf O O O Hf O O O O O Hf O Hf O O O O Hf O O O O Hf O O O O O Hf O O Ga O Rb O O Ga Rb O Rb O Rb Rb O Rb", "tags": "00010110100001111010110111100011010001011100000110011110100001100101011122221121112222111111222122112222111122111222211221212211111221112122221111111111111111", "positions_angstrom": [[9.705, 2.914, 5.215], [5.353, 4.503, 6.626], [2.316, 9.972, 5.74], [6.352, 3.312, 10.338], [0.91, 6.389, 7.555], [9.334, 5.816, 12.717], [5.793, 0.932, 13.514], [0.956, 6.766, 5.956], [1.502, 6.969, 11.606], [6.154, 0.969, 7.821], [7.594, 1.298, 5.653], [10.492, 2.656, 8.365], [0.578, 3.699, 7.27], [6.624, 8.076, 11.394], [5.016, 2.647, 10.938], [1.514, 7.194, 9.998], [2.0, 10.126, 10.24], [9.18, 1.547, 5.992], [5.561, 10.0, 9.89], [6.654, 5.392, 6.246], [1.373, 3.138, 11.374], [3.13, 10.674, 14.523], [1.204, 1.643, 8.743], [4.554, 0.987, 14.642], [9.083, 6.044, 14.261], [5.427, 2.102, 12.409], [9.79, 4.263, 12.381], [7.882, 5.614, 7.252], [3.874, 9.891, 6.276], [2.011, 6.292, 8.741], [-0.026, 6.81, 12.111], [5.965, 5.86, 10.256], [5.508, 2.968, 6.109], [2.242, 5.556, 11.928], [10.183, 0.298, 5.642], [0.75, 9.684, 6.205], [4.953, 0.424, 5.574], [6.495, 6.469, 11.651], [9.308, 1.839, 7.59], [2.433, 4.283, 10.914], [9.943, 0.112, 9.85], [3.897, 3.766, 11.267], [0.666, 5.363, 5.133], [6.073, 1.426, 6.256], [3.725, 6.947, 6.439], [9.153, 5.271, 6.407], [5.13, 4.514, 8.247], [2.205, 4.804, 9.404], [10.245, 3.194, 11.256], [10.303, 4.247, 5.948], [4.221, 5.457, 5.981], [9.93, 3.414, 9.697], [0.936, 0.105, 9.156], [7.814, 10.369, 11.297], [6.332, 4.598, 9.326], [3.804, 10.355, 7.84], [9.516, 1.853, 11.783], [2.442, 7.147, 5.503], [4.506, 8.368, 6.201], [0.769, 9.697, 7.838], [0.193, 8.203, 5.739], [6.353, 9.637, 11.234], [5.597, 10.069, 12.621], [7.91, 7.113, 7.902], [4.909, 0.551, 8.79], [2.138, 8.175, 12.411], [7.689, 4.542, 8.473], [4.356, 1.709, 9.789], [3.37, 6.848, 8.035], [3.475, 9.1, 14.588], [8.071, 6.006, 11.735], [9.361, 0.286, 11.344], [0.178, 7.464, 22.773], [0.17, 3.462, 21.205], [0.178, 5.988, 21.389], [3.676, 2.21, 22.785], [8.91, 2.064, 19.386], [1.798, 11.163, 17.698], [1.927, 6.314, 23.205], [0.169, 3.203, 19.062], [5.443, 2.069, 19.34], [5.05, 6.802, 16.12], [5.425, 4.874, 21.679], [5.428, 1.062, 23.212], [0.174, 2.207, 22.785], [7.174, 11.241, 21.391], [5.398, 9.882, 19.524], [1.876, 4.597, 19.526], [1.969, 9.868, 19.435], [0.053, 1.786, 17.467], [5.589, 5.804, 17.705], [3.668, 3.227, 19.046], [7.176, 7.463, 22.776], [3.672, 8.711, 21.198], [0.176, 11.242, 21.384], [8.929, 5.869, 17.962], [1.924, 3.504, 23.16], [7.171, 3.464, 21.2], [1.886, 2.117, 19.194], [8.876, 11.121, 17.982], [5.428, 8.753, 23.153], [7.175, 2.212, 22.784], [3.677, 11.238, 21.396], [1.926, 4.872, 21.684], [8.933, 7.326, 19.425], [3.722, 1.649, 17.622], [7.17, 1.774, 17.541], [0.07, 9.797, 17.558], [5.426, 10.125, 21.681], [8.925, 10.128, 21.67], [5.474, 11.14, 17.886], [1.768, 5.789, 17.702], [10.292, 9.963, 12.383], [3.676, 7.458, 22.78], [1.92, 8.756, 23.15], [8.918, 3.508, 23.161], [7.172, 8.713, 21.19], [0.179, 8.442, 19.028], [2.076, 7.321, 19.016], [8.927, 6.319, 23.203], [3.675, 5.987, 21.39], [5.474, 4.581, 19.514], [8.926, 8.759, 23.14], [3.672, 8.541, 19.162], [3.672, 3.46, 21.2], [1.924, 10.124, 21.676], [2.342, 6.804, 16.14], [3.679, 4.715, 17.613], [7.219, 4.528, 17.494], [2.098, 11.065, 15.741], [7.176, 8.422, 19.04], [8.927, 1.064, 23.201], [5.426, 6.312, 23.204], [8.912, 9.836, 19.542], [3.889, 9.396, 17.366], [7.152, 3.21, 19.072], [1.921, 1.062, 23.204], [7.33, 7.036, 17.547], [7.175, 5.991, 21.388], [0.178, 8.713, 21.187], [5.423, 3.505, 23.154], [8.924, 4.876, 21.684], [5.289, 7.316, 19.047], [0.125, 4.529, 17.513], [1.656, 9.884, 11.984], [8.912, 4.6, 19.54], [9.233, 7.912, 9.68], [5.756, 6.086, 12.987], [0.031, 7.04, 17.544], [3.706, 8.006, 15.949], [7.195, 3.906, 14.083], [2.355, 11.059, 13.17], [6.957, 8.162, 14.5], [7.196, 9.792, 17.58], [3.734, 4.902, 14.134], [0.318, 8.215, 14.763], [7.165, 1.1, 14.261], [10.32, 1.789, 14.413]]}, "run_times": ["melt and quench of 2 cells with the learned potential PET-MAD, 64 runs (158 atoms): 2,617 to 5,335 s each on 4 vCPUs (AMD EPYC, Intel Xeon).", "r²SCAN relaxation, 125 runs (158 atoms): 124 to 1,173 s each on 16 vCPUs (AMD EPYC, Intel Xeon).", "HSE06 single point, 4 runs (158 atoms): 615 to 832 s each on 16 vCPUs (Intel Xeon)."]}